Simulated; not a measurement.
{"formula": "SrEuTl2", "space_group": "P4/mmm", "property": "optical response and colour of a metal", "method": {"name": "r²SCAN", "program": "dft", "known_error": "In our tests on 21 metals, its reflectance near 633 nm missed the measured one by 4 percentage points in the median, but by 19 to 28 in copper, TiN and AuAl₂, and in an earlier test by 38 in VN."}, "notes": ["The spectrum is that of independent particles, without local fields or spin–orbit coupling. The free electrons' damping isn't calculated, but taken as 0.1 eV. The transitions between bands are smeared by 0.1 eV, and their lifetimes, which would smooth peaks and dips, are left out.", "A reflectance is a flat surface's at normal incidence, and the colour is that of its mirror reflection in daylight. They and ε are means over polarisations. The film is free-standing and has that mean ε, and the sunlight is AM1.5G. The sphere is far smaller than the wavelength, and a value for a range is a mean over photon energy. The dip is the lowest clear local minimum from 390 to 750 nm, and its place is only rough.", "These are the figures of the magnetic order that is given, and can change much with that order. The plasma energy and colour can be far off if the moments are false. r²SCAN misplaces the f levels of Eu, so the transitions from or to them are unreliable.", "The lowest plasmon is taken as the first energy at which ε₁ rises through zero with an ε₂ under 2, or under 5 if that zero is sharp. The strongest peak of energy loss can lie far higher. Over 8 eV ε₁ often grazes zero, so the plasmon can be many eV wide, and another zero could have counted. Its energy hasn't been tested against measurement.", "The remaining notes are on the crystal's structure and ground state.", "r²SCAN puts Eu's filled 4f levels too high, which narrows the gap of a compound of divalent Eu or closes it, and its volume can be 5% too small.", "r²SCAN can choose the wrong magnetic order in a metal."], "structure": {"cell": {"a": 4.018, "c": 8.005}, "sites": [["Sr", "1a", 0, 0, 0], ["Eu", "1b", 0, 0, 0.5], ["Tl", "2h", 0.5, 0.5, 0.2637]], "relaxed_in": "r²SCAN", "starting_structure": "a calculated one from the Open Quantum Materials Database"}, "values": {"unscreened_plasma_energy_of_free_electrons_eV": 4.34, "least_unscreened_plasma_energy_over_polarisations_eV": 3.89, "polarisation_of_plasmon_and_onset": "across c", "lowest_plasmon_eV": 10.18, "interband_onset_eV": null, "reflectance_percent": {"450 nm": 62, "550 nm": 60, "633 nm": 62, "650 nm": 62}, "permittivity_at_633_nm": {"ε1": -8.0, "ε2": 14}, "dip_in_reflectance": {"wavelength_nm": 580, "reflectance_percent": 60}, "interband_ε2": {"0.5 eV": 66, "0.75 eV": 39, "1 eV": 25, "1.25 eV": 20, "1.5 eV": 18, "2 eV": 13, "3 eV": 5.5, "5 eV": 4.7}, "plasmonic_quality_−ε1/ε2_at_633_nm": 0.59, "colour_CIELAB": {"L*": 82, "a*": 1, "b*": -2, "C*": 2}, "sunlight_absorbed_by_an_opaque_piece_percent": 34, "daylight_through_a_10_nm_film_percent": 32, "width_of_hyperbolic_range_eV": 0.0, "absorption_of_a_small_sphere_in_water_um2_per_um3": {"400 to 700 nm": 25, "700 to 1350 nm": 6.1}, "mean_interband_ε2_from_800_to_2500_nm": 30}, "ground_state": {"method": "r²SCAN", "program": "dft", "energy_above_hull_meV_per_atom": 0, "magnetic_order": "antiferromagnetic"}, "notes_on_the_results": {"notes": ["The free electrons' plasma energy is 4.34 eV (4.5 across c and 3.9 along c). The plasmon is given for light polarised across c, where the crystal conducts best. With the transitions between bands, the lowest plasmon lies at 10.18 eV, where that polarisation's ε₁ rises through zero and ε₂, with the free electrons' part, is 0.53.", "Up to 8 eV, the mean ε₂ of the transitions between bands has a local peak of 4.9 at 5.2 eV. For light polarised across c, the ε₂ of the transitions between bands is already over 1 at 0.3 eV, the lowest energy that is looked at, so no onset is given. A clear window, in which it stays under 1 just above the plasmon, is looked for only where the plasmon lies under 5 eV.", "At 633 nm, depending on the polarisation, it reflects 63% across c and 60% along c, a contrast of 3 points.", "The absorption of a small sphere of it in water has no strong, clear peak between 0.5 and 5 eV, but rises to 81 μm² per μm³ by 5 eV. The sphere's plasmon needs ε₁ near −3.5 and a small ε₂."]}, "run_times": {"this_property": ["r²SCAN single point with independent-particle optics (8 atoms, 864 k-points, 159 bands, k·p interpolation between the k-points, spin-polarised): 2.5 min on 16 vCPUs (Intel Xeon)."]}}